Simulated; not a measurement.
{"formula": "VBO4", "space_group": "I-4", "property": "Seebeck coefficient against doping and temperature", "of": {"carriers": "electrons"}, "method": {"name": "Boltzmann equation at a constant relaxation time, on r²SCAN's bands with spin–orbit coupling", "program": "The DFT code and BoltzTraP2 26.3.1", "known_error": "In our only tests with gaps over 1 eV in r²SCAN, on three oxides and TiCoSb, whose gaps reach 2.2 eV, it fell short of all 14 measured coefficients, typically by a third."}, "notes": ["BoltzTraP2 interpolated the bands from 239 k-points that symmetry leaves distinct, and misses further points near the edges by about 1 meV.", "Each mass is that of one parabolic band with as many electrons and the same conductivity or Seebeck coefficient.", "The values without an axis are for grains of all orientations side by side.", "While one sign of carrier conducts, the coefficient depends on how the relaxation time changes with energy, and not on its length. The second set of values has scattering in proportion to the density of states, which in doped crystals missed measurements by more, nearly always falling short, and sometimes had the wrong sign.", "Doping only moves the Fermi level in the static crystal's bands, which is crude at 10²¹ per cm³. Phonon drag and polarons are left out, and whether the crystal can be so doped or so heated isn't calculated.", "The remaining notes are on the crystal's structure and ground state.", "In our tests on thirteen oxides of pentavalent V, the gap in r²SCAN was from 13% narrower than the measured one to 30% wider, and more often wider."], "caution": "Some of these results are doubtful; see the notes after them.", "values": {"net_doping_per_cm3": [1e+18, 1e+19, 1e+20, 1e+21], "seebeck_coefficient_microvolt_per_K": {"300 K": [-756, -559, -367, -204], "600 K": [-848, -649, -451, -255], "900 K": [-871, -672, -474, -274]}, "seebeck_coefficient_with_scattering_by_density_of_states_microvolt_per_K": {"300 K": [-608, -410, -218, -62], "600 K": [-755, -557, -360, -175], "900 K": [-823, -625, -427, -235]}, "seebeck_coefficient_by_axis_microvolt_per_K": {"a": {"300 K": [-771, -573, -381, -215], "600 K": [-854, -656, -457, -260], "900 K": [-873, -675, -476, -276]}, "c": {"300 K": [-706, -508, -316, -153], "600 K": [-812, -614, -416, -222], "900 K": [-854, -656, -458, -260]}}, "conductivity_over_relaxation_time_1e18_per_ohm_m_s": {"300 K": [0.0054, 0.054, 0.52, 4.5], "600 K": [0.0032, 0.032, 0.31, 3.0], "900 K": [0.0023, 0.023, 0.23, 2.2]}, "conductivity_over_relaxation_time_by_axis_1e18_per_ohm_m_s": {"a": {"300 K": [0.0063, 0.063, 0.62, 5.6], "600 K": [0.004, 0.04, 0.4, 3.8], "900 K": [0.003, 0.03, 0.3, 2.9]}, "c": {"300 K": [0.0035, 0.035, 0.33, 2.4], "600 K": [0.0014, 0.014, 0.14, 1.2], "900 K": [0.00092, 0.0092, 0.091, 0.85]}}, "fermi_level_above_the_conduction_band_bottom_eV": {"300 K": [-0.15, -0.09, -0.03, 0.04], "600 K": [-0.39, -0.27, -0.15, -0.02], "900 K": [-0.64, -0.46, -0.28, -0.1]}, "conductivity_mass_in_electron_masses": {"300 K": [5.2, 5.2, 5.4, 6.3], "600 K": [8.9, 8.9, 9.0, 9.5], "900 K": [12, 12, 12, 13]}, "seebeck_mass_in_electron_masses": {"300 K": [7.7, 7.7, 8.0, 9.9], "600 K": [7.8, 7.8, 7.8, 7.6], "900 K": [6.2, 6.2, 6.2, 5.9]}, "highest_power_factor_over_relaxation_time_1e10_W_per_m_K2_s": {"300 K": 19, "600 K": 19, "900 K": 17}, "doping_at_that_power_factor_per_cm3": {"300 K": 1e+21, "600 K": 1e+21, "900 K": 1e+21}, "seebeck_coefficient_at_that_power_factor_microvolt_per_K": {"300 K": -204, "600 K": -255, "900 K": -274}, "gap_of_these_bands_eV": 3.3}, "structure": {"cell": {"a": 4.823, "c": 7.226}, "sites": [["V", "2a", 0, 0, 0], ["B", "2c", 0, 0.5, 0.25], ["O", "8g", 0.0997, 0.2727, 0.1342]], "relaxed_in": "r²SCAN", "starting_structure": "a calculated one from the Materials Project"}, "ground_state": {"method": "r²SCAN", "program": "dft", "energy_above_hull_meV_per_atom": 17, "magnetic_order": "none"}, "notes_on_the_results": {"notes": ["The electrons are so heavy that they may hop rather than move in bands, which the calculation assumes.", "The bands have a gap of 3.30 eV, against a gap of 3.31 eV without spin–orbit coupling.", "Within 0.3 eV of their bottom, the conduction bands have minima at Γ (one valley), at a point near k = (0.1, 0.54, 0.01) (4 valleys, in one spin–orbit branch, 0.06 eV higher) and at a point near k = (0.1, 0.54, 0.01) (4 valleys, in one spin–orbit branch, 0.08 eV higher). Here k is in the reciprocal axes of the conventional cell. Valleys with a barrier of under 15 meV between them count as one. Where the coupling parts the spins, a valley that is named for a point may lie beside it.", "The highest power factor is sought among the dopings of 10¹⁷ to 10²¹ per cm³ that give the coefficient the carriers' own sign, and leave the Fermi level within 0.5 eV of the gap. At 300, 600 and 900 K it is still rising at one of those limits.", "The remaining notes are on the crystal's structure and ground state.", "Learned potentials relaxed some other structures of this formula and put them higher, and DFT didn't calculate them, so one may still be lower."]}, "run_times": {"this_property": ["r²SCAN+SOC single point with band energies, 2 runs (6 atoms, 5×5×5 k-mesh): 7 s (bands at 67 k-points) and 18 s (bands at 196 k-points) on 16 vCPUs (Intel Xeon).", "BoltzTraP2, band interpolation and Boltzmann transport (6 atoms, 10 bands, 239 irreducible k-points): 15 s on 4 vCPUs (Intel Xeon).", "BoltzTraP2, band interpolation and search for valleys (6 atoms, 10 bands, 239 irreducible k-points): 7 s on 4 vCPUs (Intel Xeon).", "Together these used 8.1 vCPU-minutes."]}}